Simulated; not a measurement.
{"formula": "Mg2In2Se5", "space_group": "P-3m1", "property": "point defect", "of": {"defect": "Se on In's site"}, "method": {"name": "HSE06 supercell at one k-point, with the atoms held where r²SCAN+rVV10 left them after a search in PBEsol, and corrected for its size", "program": "VASP 6.6.1, with our DFT code for the band gap and the permittivities, and pydefect 0.10.1 for the correction", "known_error": "This sort of defect wasn't checked systematically, but donors' levels deeper than 0.1 eV were 0.3 eV from measured ones on average, and anion vacancies' 0.5 eV; it binds localised holes less deeply than our study in r²SCAN, by up to 2 eV in the widest gaps."}, "notes": ["Charges from +3 to −3 were calculated, in a supercell of 63 atoms whose images lie 10.6 Å apart. There, at one mean-value k-point, away from Γ, VASP relaxed 26 defect structures with PBEsol, and then, with r²SCAN+rVV10, the best at each charge that the defect held. A relaxation stops, often at its first step in the second functional, once it is predicted to gain under 4 meV more in the first or 8 meV in the second, and that gain is counted. One that runs out of steps may have up to 50 meV left. The size correction (after Kumagai and Oba) uses a static permittivity of 9.0 to 13.5 by axis.", "VASP then ran HSE06 on six of the defect's structures and on the perfect cell, with the atoms held. Those are the states that were stable in r²SCAN or might become so, and the hybrid hasn't tested any other charge. The valence-band top is the perfect cell's highest level, moved by r²SCAN's step from its k-point to the true top, and the gap of 1.4 eV is HSE06's by our DFT code.", "Only the nearest neighbours are listed, so longer bonds may be left out."], "caution": "Some of these results are doubtful; see the notes after them.", "structure": {"cell": {"a": 4.021, "c": 16.431}, "sites": [["Mg", "2d", "1/3", "2/3", 0.0957], ["In", "2d", "1/3", "2/3", 0.6714], ["Se", "1a", 0, 0, 0], ["Se", "2d", "1/3", "2/3", 0.404], ["Se", "2d", "1/3", "2/3", 0.8233]], "relaxed_in": "r²SCAN+rVV10", "starting_structure": "a calculated one, made by putting other elements into a structure from the Materials Project or the Crystallography Open Database and relaxing it with the learned potential PET-OMat"}, "values": {"host_band_gap_eV": 1.45, "stable_charges": [1, 0, -1], "transition_levels": [{"charges": "+1/0", "above_valence_band_eV": 0.39, "below_conduction_band_eV": 1.06}, {"charges": "0/-1", "above_valence_band_eV": 0.61, "below_conduction_band_eV": 0.83}]}, "ground_state": {"method": "r²SCAN+rVV10", "program": "our DFT code", "energy_above_hull_meV_per_atom": 11, "magnetic_order": "none"}, "notes_on_the_results": {"notes": ["As the Fermi level rises through the gap, the defect's charge goes from +1 to 0, then −1. (+1/0) lies 0.39 eV above the valence-band top and 1.06 eV below the conduction-band bottom. (0/−1) lies 0.61 eV above the valence-band top and 0.83 eV below the conduction-band bottom.", "Counting from the valence-band top, the study from r²SCAN+rVV10's energies, in the same gap, has (+1/0) unsettled at 0.26 eV; (0/−1) at 0.89 eV. That study's energy at a charge of 0 isn't plain r²SCAN's, whose self-interaction tends to spread a carrier. The trapped hole's energy is taken from its orbital, as calculated in the same structure without that carrier.", "At a charge of +1, it has 4 Se at 2.28 to 2.73 Å, where In had 4 Se at 2.50 to 2.63 Å. At a charge of 0, with one unpaired electron and 76% of the atoms' spin on two Se, it has 3 Se at 2.33 to 2.70 Å, where In had 4 Se at 2.50 to 2.63 Å (of which 1 Se is now 3.14 Å away), and lies 0.5 Å off the site. At a charge of −1, it has 3 Se at 2.41 to 2.68 Å, where In had 4 Se at 2.50 to 2.63 Å (of which 1 Se is now 3.54 Å away), and lies 0.7 Å off the site.", "With self-interaction taken out, the study in r²SCAN traps a hole 0.89 eV from the valence-band top, at a charge of 0. Methods can differ by half an eV or more on such a carrier, even on one structure.", "The charge 0 is stable by only 0.11 eV, which is within this method's error, so it may not be stable at all.", "The remaining notes are on the crystal's structure and ground state.", "At its size, the gap in r²SCAN+rVV10 is typically 20 to 40% too narrow, by our tests, and can be under half the real one."]}, "run_times": {"this_property": ["Our DFT code, r²SCAN single point, 2 runs (9 atoms): 5 s (72 k-points) and 7 s (225 k-points) on 4 vCPUs.", "Our DFT code, r²SCAN single point with band energies, 2 runs (9 atoms, 72 k-points): 6 s (bands at 4 k-points) and 10 s (bands at 59 k-points) on 4 vCPUs.", "Our DFT code, HSE06 single point (9 atoms, 98 k-points): 62 s on 16 vCPUs (Intel Xeon).", "Our DFT code, r²SCAN single point with band energies (9 atoms, 98 k-points, bands at 4 k-points): 7 s on 4 vCPUs (Intel Xeon 6975P-C).", "Our DFT code, r²SCAN DFPT Γ-point phonons, permittivity and Born charges with their ground state (9 atoms, 144 k-points, 288-point k-mesh for the density and further k-points of its own for the field's response): 3.3 min on 4 vCPUs (AMD EPYC 9R45).", "pydefect, finite-size charge corrections, 38 runs: 2 to 5 s each on 4 vCPUs, summing to 1.7 min.", "Its runs, timed or not, include those on the perfect crystal, and the semilocal search for the defect's structures."]}}